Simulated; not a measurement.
{"formula": "Ba2Bi2CuMgF14", "space_group": "C2/c", "property": "relaxed structure and formation energy", "method": {"name": "r²SCAN", "program": "dft", "known_error": "On oxides and halides in our tests, it missed measured formation enthalpies by 0.07 eV per atom and volumes by 1% on average. Its competing phases and elements may have used any of our builds. Put on one zero, their energies agreed within 0.13 meV per atom in nine of ten, but about one magnetic run in fifty ended in another state."}, "notes": ["The values with spin–orbit coupling rest on a further run, with no atom moved and the spins started along c. All the others leave it out. In our tests on four compounds of Pb, formation energies lay 0.12 eV per atom below measured enthalpies on average without the coupling, and 0.03 below with it.", "The hull is built from a list of measured and predicted phases of these elements, in the same method. Most of those were relaxed by a learned potential and then loosely by DFT, which in a few left the potential's cell as it was.", "In our tests the cohesive energies of 22 transition metals missed by 0.4 eV per atom on average, and a compound carries its elements' errors in proportion.", "Without spin–orbit coupling, which lowers free atoms of Tl, Pb, Bi and Po, the cohesive energy is too high.", "A label such as F1 counts that element's sites, in the structure's order.", "Our list of phases has no other structure of this formula, so none was compared.", "The relaxed crystal is itself among the listed phases, one from the Materials Project.", "r²SCAN can choose the wrong magnetic order, or give one to a crystal that really has none."], "caution": "Some of these results are doubtful; see the notes after them.", "structure": {"cell": {"a": 14.397, "b": 5.146, "c": 16.372, "beta": 91.06}, "sites": [["Ba", "8f", 0.1806, 0.4123, 0.3692], ["Bi", "8f", 0.1085, 0.4526, 0.121], ["Cu", "4a", 0, 0, 0], ["Mg", "4e", 0, 0.9417, 0.25], ["F", "8f", 0.0165, 0.3331, 0.8278], ["F", "8f", 0.028, 0.1371, 0.3948], ["F", "8f", 0.0721, 0.3095, 0.9831], ["F", "8f", 0.1022, 0.1729, 0.2372], ["F", "8f", 0.1432, 0.1842, 0.5555], ["F", "8f", 0.1766, 0.3272, 0.7206], ["F", "8f", 0.2414, 0.1129, 0.8998]], "relaxed_in": "r²SCAN", "before_relaxation": {"source": "a calculated one from the Materials Project", "space_group": "C2/c", "cell": {"a": 14.597, "b": 5.357, "c": 16.146, "beta": 90.02}, "sites": [["Ba", "8f", 0.1808, 0.3981, 0.3725], ["Bi", "8f", 0.1082, 0.4465, 0.1224], ["Cu", "4a", 0, 0, 0], ["Mg", "4e", 0, 0.9375, 0.25], ["F", "8f", 0.0172, 0.3367, 0.8284], ["F", "8f", 0.024, 0.1286, 0.3912], ["F", "8f", 0.075, 0.2982, 0.9852], ["F", "8f", 0.1029, 0.167, 0.2374], ["F", "8f", 0.1483, 0.2203, 0.5447], ["F", "8f", 0.1782, 0.3257, 0.7194], ["F", "8f", 0.2454, 0.1485, 0.8979]]}}, "values": {"formation_energy_eV_per_atom": -3.114, "energy_above_hull_meV_per_atom": 65, "cohesive_energy_eV_per_atom": 4.44, "band_gap_eV": 1.93, "gap_is_direct": true, "least_direct_gap_eV": 1.93, "density_g_per_cm3": 5.73, "volume_Å3_per_atom": 15.16, "magnetic_order": "ferromagnetic", "kind_of_order_is_decided_in_this_method": false, "net_moment_μB_per_formula_unit": 1.0, "formation_energy_with_spin_orbit_eV_per_atom": -3.055, "band_gap_with_spin_orbit_eV": 1.92, "dimensions_of_bonding": 3, "is_polar": false, "nearest_neighbours_Å": {"Cu–F": 1.91, "Mg–F": 1.91, "Bi–F": 2.2, "Ba–F": 2.64}, "neighbours": {"Ba": "10 F (9 at 2.64 to 2.88 and 1 at 3.32 Å) [1 more F at 3.85 Å]", "Bi": "7 F at 2.20 to 2.56 Å", "Cu": "6 F (2 at 1.91, 2 at 1.92 and 2 at 2.43 Å) [CuF₆ octahedron, uneven bonds, angles 85 to 95°]", "Mg": "6 F (4 at 1.91 and 2 at 2.60 Å) [2 more F at 2.94 Å]", "F1 and F4": "1 Mg at 1.91 Å, 1 Bi at 2.28 to 2.39 Å and 1 Ba at 2.72 to 2.77 Å", "F2": "1 Cu at 1.91 Å, 1 Bi at 2.56 Å, 1 Mg at 2.60 Å and 1 Ba at 2.65 Å", "F3": "1 Cu at 1.92 Å, 1 Bi at 2.42 Å (Cu–F–Bi 103°) and 1 Ba at 2.84 Å", "F5": "1 Bi at 2.22 Å, 1 Cu at 2.43 Å (Bi–F–Cu 108°) and 2 Ba at 2.84 and 3.32 Å", "F6 and F7": "1 Bi at 2.20 to 2.22 Å and 2 Ba at 2.64 to 2.88 Å"}, "shortest_distances_of_other_pairs_Å": {"Bi–Cu": 3.42, "Bi–Mg": 3.65, "Ba–Bi": 3.85}, "lowest_mixture_of_other_formulas": [{"formula": "Ba4Bi3F17", "space_group": "P1", "share_of_atoms": 0.6, "formation_energy_eV_per_atom": -3.446, "structure_is_from": "the Materials Project"}, {"formula": "CuF2", "space_group": "P2_1/c", "share_of_atoms": 0.15, "formation_energy_eV_per_atom": -1.833, "structure_is_from": "the Materials Project"}, {"formula": "MgF2", "space_group": "P4_2/mnm", "share_of_atoms": 0.15, "formation_energy_eV_per_atom": -3.835, "structure_is_from": "the Materials Project"}, {"formula": "BiF3", "space_group": "Pnma", "share_of_atoms": 0.1, "formation_energy_eV_per_atom": -2.612, "structure_is_from": "the Materials Project"}], "energy_above_that_mixture_meV_per_atom": 65}, "notes_on_the_results": {"notes": ["DFT reaches this structure both by itself and after a learned potential has taken the relaxation's first steps. No distortion of lower symmetry was looked for, except any that an order of spins or orbitals brings, so the crystal may be unstable against one.", "The lowest orders that were compared lie within 1 meV per magnetic atom of each other, so in this method the crystal would order only below about 10 K, if at all, unless other pairs of spins couple more strongly.", "Through its 10 F, Ba shares a face with 1 Bi, edges with 1 Ba, 3 Bi, 1 Cu and 1 Mg, and corners with 4 Ba, 1 Bi, 2 Cu and 1 Mg. Through its 7 F, Bi shares a face with 1 Ba, edges with 3 Ba, 1 Cu and 1 Mg, and corners with 1 Ba, 1 Cu and 1 Mg. Through its 6 F, Cu shares edges with 2 Ba and 2 Bi, and corners with 4 Ba, 2 Bi and 2 Mg. Through its 6 F, Mg shares edges with 2 Ba and 2 Bi, and corners with 2 Ba, 2 Bi and 2 Cu.", "The formation energy is relative to bcc Ba, rhombohedral Bi, fcc Cu, hcp Mg and F₂ molecules.", "The magnetic order is undecided, since the lowest states are too close to rank with confidence.", "The band gap is direct, at the zone-boundary point k = (1, 0, 0). Both edges of the gap belong to the minority spin. The valence bands are as high at Γ, to within 0.01 eV. Here k is in the reciprocal axes of the conventional cell.", "Without a U, the gap in r²SCAN of a compound with moments on an open d shell can be several times too narrow."]}, "run_times": {"relaxation_and_ground_state": ["The learned potential PET-MAD, first guess at the structure, which DFT may not use (40 atoms): 17 s on 4 vCPUs (AMD EPYC).", "r²SCAN single point, 20 runs: from 10 s (40 atoms, 25 k-points, light settings) to 3.5 min (40 atoms, 80 k-points, spin-polarised) on 16 vCPUs, summing to 14 min.", "r²SCAN relaxation, 2 runs (40 atoms, spin-polarised): 32 s (24 k-points, 8 steps) and 33 s (12 k-points, 7 steps) on 16 vCPUs.", "r²SCAN single point with band energies, 3 runs (40 atoms, spin-polarised): from 32 s (15 k-points, bands at 13 k-points) to 2.2 min (80 k-points, bands at 10 k-points) on 16 vCPUs (Intel Xeon), summing to 4.4 min.", "r²SCAN+SOC single point with band energies (40 atoms, 15 k-points, bands at 13 k-points): 1.9 min on 16 vCPUs (Intel Xeon).", "Together these used 5.9 vCPU-hours."]}}